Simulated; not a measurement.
{"fragment": "Al(CH3O)(CH3)2", "formula": "AlC3H9O", "face": "D0₂₃-ZrAl₃(110)", "about": "Part of a network of reactions for the thermal atomic layer deposition of ZrAl3 on itself. The slab was cut from the crystal at rev-vdW-DF2's lattice (a = 4.007, c = 17.296 Å), and is 8.6 Å thick, with its lowest 57% of atoms held and Al outermost. In rev-vdW-DF2 it had the lowest surface energy of 26 endings of 5 low-index faces that aren't polar, each in its smallest cell, at chemical potentials midway between those of the film's equilibria with its two neighbouring solids. In rev-vdW-DF2's tests of this slab with Cl, CO and an adatom, a finer k-mesh than the energies' moved an energy of adsorption by up to 0.03 eV (1.9%), a wider cell (where the site was the same) by 0.01 eV (0.7%), and more held layers by 0.05 eV (3.6%), where the percentages are of those energies' mean size. The film is taken to be this form of the crystal, though it may grow in another, or be amorphous.", "method": "Plane-wave PAW DFT. rev-vdW-DF2 made the structures and vibrations, from starts that learned potentials proposed, and r²SCAN+rVV10, optB88-vdW and RPBE are single points on those structures. optB88-vdW is close kin to rev-vdW-DF2, so their agreement shows little, and RPBE has no dispersion, so it binds large fragments too weakly. A star marks what is adsorbed. Each fragment is alone in its cell on a clean face, where a film that grows is crowded and rough. Energies are electronic, with no zero-point energy unless they say so. The slab is Al66Zr18, with its lowest 48 atoms held, in a cell of 1.47 nm² by 25 Å, with a dipole correction. Its k-mesh is 2×2 shifted for structures and 3×3 shifted for energies, which are extrapolated from a Gaussian smearing of 0.2 eV. Each energy had a search for lower electronic states. rev-vdW-DF2's also tested for a magnet, and the other methods have spin only where it found one. Free molecules and solids were relaxed in rev-vdW-DF2 too, in cells and meshes of their own, and each method has one cutoff for them and the slab. Atoms count as bonded within 1.22 times the sum of their covalent radii plus 0.1 Å, and hollows of different stacking aren't told apart. Wavenumbers are with the slab held still, so by the reduced mass the stretch of a bond to one of its atoms is too low, by up to about half where that atom is much the lighter.", "search": "The learned potential PET-MAD relaxed 112 starts, which were made by docking it at random sites. It then tried 96 changes to the lowest. Another learned potential relaxed 144 more starts. DFT relaxed 5 of the proposed structures.", "known_errors": ["Against 9 binding energies of H, O and small molecules on Ru, Rh and Ir, derived from measurements, the mean absolute error was 0.33 eV (29% of the mean size) in rev-vdW-DF2, 0.49 (43%) in r²SCAN+rVV10, 0.33 (29%) in optB88-vdW and 0.29 (25%) in RPBE. In rev-vdW-DF2, all of them were too strong. RPBE's error is mostly that of NH₃ and two alkanes, which it binds too weakly or not at all. In rev-vdW-DF2, 7 differences between them of over 0.2 eV (0.61 on average) were 25% off, and 100% had the right sign. So rev-vdW-DF2 missed our pass mark (0.2 eV and 25%, with differences under 50% off and 85% right in sign). Trends between faces are barely tested. No measured case had a halogen, a precursor or a large ligand, or was on Mo or a compound.", "In all 26 whole reactions that were checked against tabulated enthalpies (of metal halides, carbonyls and RuO₄), all four methods put the way from the gaseous precursor to the film too far uphill, by a mean 1.6 to 1.9 eV a molecule (47% to 57% of the mean size). Their spread doesn't show this error, and how it's shared among the steps is unknown.", "A random 75 early fragments were searched again, about three times as hard and from another seed. In rev-vdW-DF2 that found a state over 0.1 eV lower (3% of a mean formation energy) in 6 of them, by at most 0.8 eV. The larger ones among them had had about 50 to 65 starts on PET-MAD, where later ones have 112."], "first_starts_that_became_something_else_on_PET-MAD": {"Al(CH3O)(CH3)* + CH3*": 19, "Al(CH3)2* + CH3O*": 1}, "adsorption_energy_eV": {"reaction": "Al(CH3O)(CH3)2(g) → Al(CH3O)(CH3)2*", "rev-vdW-DF2": -1.94, "r²SCAN+rVV10": -2.16, "optB88-vdW": -1.94, "RPBE": -0.96, "range": "1.20 eV, 69% of their mean size (0.22 eV without RPBE)", "signs": "agree"}, "formation_energy_eV": {"reaction": "Al(solid) + 3 CH4(g) + H2O(g) → Al(CH3O)(CH3)2* + 2.5 H2(g)", "rev-vdW-DF2": -0.29, "r²SCAN+rVV10": -0.27, "optB88-vdW": -0.54, "RPBE": 1.01, "range": "1.55 eV, 294% of their mean size (0.27 eV without RPBE)", "signs": "differ, but only by RPBE's"}, "desorption": {"about": "Whole, by detailed balance with an ideal gas, assuming that every collision sticks with no barrier, on 15 sites a nm². It may react sooner. The adsorbate's atoms vibrate harmonically on a rigid slab, with imaginary modes and those under 50 cm⁻¹ raised to that, which understates the entropy of what is loosely bound.", "°C": [200, 300, 400], "rev-vdW-DF2_zero_point_change_on_adsorbing_eV": 0.03, "free_energy_of_adsorption_at_10_Pa_eV": {"rev-vdW-DF2": [-0.48, -0.19, 0.1], "r²SCAN+rVV10": [-0.7, -0.4, -0.11], "optB88-vdW": [-0.48, -0.18, 0.11], "RPBE": [0.5, 0.79, 1.08]}, "log10_rate_constant_per_s": {"rev-vdW-DF2": [-1.2, 2.2, 4.6], "r²SCAN+rVV10": [-3.5, 0.3, 3.0], "optB88-vdW": [-1.1, 2.3, 4.7], "RPBE": [9.3, 10.9, 12.0], "range": [12.8, 10.6, 9.0], "range_without_RPBE": [2.4, 2.0, 1.7]}}, "in_rev-vdW-DF2": {"bonded": "Al to 2 Al and 1 Zr; C to 1 Al; O to 1 Al", "bonds_to_the_slab_Å": {"Al1–Al(s)": [2.67, 2.84], "Al1–Zr(s)": [2.97], "C2–Al(s)": [2.16], "O14–Al(s)": [1.87]}, "own_bonds_Å": {"Al1–C2": 2.29, "Al1–C6": 1.98, "Al1–O14": 1.87, "C10–O14": 1.44}, "bader_charge_e": -1.02, "bader_charges_e": {"Al1": 1.49, "C2": -0.86, "C6": -0.7, "C10": 0.47, "O14": -1.47}, "work_function_eV": {"clean": 4.21, "with_it": 3.93}, "d_band_centre_of_the_bonded_atoms_when_clean_eV": 1.24, "largest_move_of_a_slab_atom_Å": 0.2, "wavenumbers_cm-1": "54 65 78 89 108 125 128 145 166 191 203 246 265 371 389 488 549 609 629 648 658 1007 1134 1153 1180 1194 1381 1390 1396 1404 1422 1438 1446 2911 2912 2919 2963 2982 2985 2985 2999 3013", "poses_and_their_eV_above_it_on_the_structures_mesh": [["Al to 2 Al and 1 Zr; C to 1 Al; O to 1 Al", 0.0], ["Al to 4 Al and 1 Zr; C to 1 Al; O to 1 Al", 0.03]], "structure_Å": "Al1 0.00 0.00 1.43; C2 0.07 -2.21 2.03; H3 -0.96 -2.46 2.34; H4 0.55 -1.68 2.87; H5 0.63 -3.15 1.96; C6 -0.89 0.66 3.06; H7 -0.89 1.77 3.10; H8 -1.95 0.35 3.10; H9 -0.42 0.29 3.99; C10 2.68 0.13 2.78; H11 2.85 -0.91 3.07; H12 3.66 0.60 2.55; H13 2.20 0.68 3.60; O14 1.85 0.20 1.61; Zr(s) -0.34 0.48 -1.48; Al(s) 2.34 0.01 -0.19; Al(s) 0.19 -2.16 -0.13"}, "doubts": ["Some of these results are doubtful; see the notes after them."], "notes_on_the_results": {"doubts": ["In DFT 3 of its 5 starts didn't stay whole, and the lowest of those became Al(CH3O)(CH3)* + CH3*, so this minimum may be a high and short-lived one, whose energy is no guide to how strongly the face binds it."]}, "run_times": ["a search for a fragment's poses with the learned potential PET-MAD (98 atoms): 1,052 s on 16 vCPUs (Intel Xeon).", "relaxations with a learned potential, and not DFT (98 atoms): 39 s on one shared H100.", "rev-vdW-DF2 relaxation of a slab, 6 runs (84 to 98 atoms): 34 to 332 s each on 16 vCPUs (AMD EPYC, Intel Xeon).", "rev-vdW-DF2 single point on a slab, with a search for lower electronic states, 4 runs (84 to 98 atoms): 63 to 326 s each on 16 vCPUs (AMD EPYC, Intel Xeon).", "r²SCAN+rVV10 single point on a slab, with a search for lower electronic states, 2 runs (84 to 98 atoms): 99 to 228 s each on 16 vCPUs (AMD EPYC, Intel Xeon).", "optB88-vdW single point on a slab, with a search for lower electronic states, 2 runs (84 to 98 atoms): 44 to 56 s each on 16 vCPUs (AMD EPYC).", "RPBE single point on a slab, with a search for lower electronic states, 2 runs (84 to 98 atoms): 31 to 71 s each on 16 vCPUs (AMD EPYC, Intel Xeon).", "rev-vdW-DF2 force constants of an adsorbate by finite differences in the DFT code, 3 runs (98 atoms): 513 to 849 s each on 16 vCPUs (AMD EPYC, Intel Xeon)."]}